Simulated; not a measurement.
{"formula": "CsNaIn2Bi2", "space_group": "P-3m1", "property": "relaxed structure and formation energy", "method": {"name": "r²SCAN+rVV10", "program": "dft"}, "notes": ["A learned potential took the relaxation's first steps, and DFT finished it. No distortion of lower symmetry was looked for, except any that an order of spins or orbitals brings, so the crystal may be unstable against one.", "The values with spin–orbit coupling rest on a further run, with no atom moved. All the others leave it out.", "The hull is built from a list of measured and predicted phases of these elements, in the same method. Most of those were relaxed by a learned potential and then loosely by DFT, which in a few left the potential's cell as it was.", "Without spin–orbit coupling, which lowers free atoms of Tl, Pb, Bi and Po, the cohesive energy is too high.", "The states at the Fermi level are averaged over about 0.1 eV.", "The formation energy is relative to bcc Cs, bcc Na, fcc In and rhombohedral Bi.", "Our list of phases has no other structure of this formula, so none was compared."], "values": {"formation_energy_eV_per_atom": -0.373, "energy_above_hull_meV_per_atom": 19, "cohesive_energy_eV_per_atom": 2.42, "band_gap_eV": 0.0, "states_at_fermi_level_per_eV_per_atom": 0.19, "unenhanced_sommerfeld_coefficient_mJ_per_K2_per_mol_of_atoms": 0.44, "density_g_per_cm3": 6.27, "volume_Å3_per_atom": 35.45, "magnetic_order": "none", "formation_energy_with_spin_orbit_eV_per_atom": -0.37, "band_gap_with_spin_orbit_eV": 0.0, "states_at_fermi_level_with_spin_orbit_per_eV_per_atom": 0.21, "dimensions_of_bonding": 3, "is_polar": false, "nearest_neighbours_Å": {"In–Bi": 3.06, "Na–In": 3.32, "Cs–Bi": 3.94}, "neighbours": {"Cs": "6 Bi at 3.94 Å, 2 Na at 4.29 Å and 6 In at 4.36 Å", "Na": "6 In at 3.32 Å, 6 Bi at 3.60 Å and 2 Cs at 4.29 Å", "In": "4 Bi (1 at 3.06 and 3 at 3.15 Å), 3 Na at 3.32 Å, 3 In at 3.92 Å and 3 Cs at 4.36 Å", "Bi": "4 In (1 at 3.06 and 3 at 3.15 Å), 3 Na at 3.60 Å and 3 Cs at 3.94 Å"}, "lowest_mixture_of_other_formulas": [{"formula": "CsIn2Bi2", "space_group": "I4/mmm", "share_of_atoms": 0.444, "formation_energy_eV_per_atom": -0.338, "structure_is_from": "Alexandria"}, {"formula": "Na3InBi2", "space_group": "P2_1/c", "share_of_atoms": 0.267, "formation_energy_eV_per_atom": -0.423, "structure_is_from": "the Materials Project"}, {"formula": "Cs2NaInBi2", "space_group": "Ibam", "share_of_atoms": 0.2, "formation_energy_eV_per_atom": -0.569, "structure_is_from": "Alexandria"}, {"formula": "CsIn7", "space_group": "P4/mmm", "share_of_atoms": 0.089, "formation_energy_eV_per_atom": -0.174, "structure_is_by_analogy": true}], "energy_above_that_mixture_meV_per_atom": 19}, "structure": {"cell": {"a": 5.349, "c": 8.586}, "sites": [["Cs", "1a", 0, 0, 0], ["Na", "1b", 0, 0, 0.5], ["In", "2d", "1/3", "2/3", 0.3593], ["Bi", "2d", "1/3", "2/3", 0.7152]], "relaxed_in": "r²SCAN+rVV10", "before_relaxation": {"source": "a calculated one from the Alexandria database", "space_group": "P-3m1", "cell": {"a": 5.422, "c": 8.862}, "sites": [["Cs", "1a", 0, 0, 0], ["Na", "1b", 0, 0, 0.5], ["In", "2d", "1/3", "2/3", 0.3637], ["Bi", "2d", "1/3", "2/3", 0.7129]]}}, "notes_on_the_results": {"notes": ["The relaxed crystal is itself among the listed phases, one from Alexandria.", "No moments survive from a start with parallel spins."], "on_the_method": {"known_error": "On compounds with a large volume per atom in our tests, it missed measured formation enthalpies by 0.06 eV per atom and volumes by 1.7% on average. Its competing phases and elements may have used any of our builds. Put on one zero, their energies agreed within 0.13 meV per atom in nine of ten, but about one magnetic run in fifty ended in another state."}}, "run_times": {"relaxation_and_ground_state": ["The learned potential PET-MAD, first guess at the structure, which DFT may not use (6 atoms): 11 s on 4 vCPUs (Intel Xeon).", "r²SCAN+rVV10 single point, 3 runs (6 atoms): from 7 s (196 k-points, light settings) to 13 s (75 k-points, spin-polarised) on 4 vCPUs (Intel Xeon), summing to 32 s.", "r²SCAN+rVV10 relaxation, 2 runs (6 atoms): 10 s (196 k-points, 6 steps) and 20 s (450 k-points, 5 steps) on 16 vCPUs (Intel Xeon).", "r²SCAN+rVV10 single point with band energies (6 atoms, 288 k-points, bands at 141 k-points): 9 s on 16 vCPUs (Intel Xeon).", "r²SCAN+rVV10 single point with density of states (6 atoms, 144 k-points, 1,152-point k-mesh for the density of states): 5 s on 16 vCPUs (Intel Xeon).", "r²SCAN+rVV10+SOC single point with density of states (6 atoms, 144 k-points, 1,152-point k-mesh for the density of states): 21 s on 16 vCPUs (Intel Xeon).", "Together these used 20 vCPU-minutes."]}}